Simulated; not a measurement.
{"formula": "InAl2As3", "space_group": "Cc", "property": "large polarons", "method": {"name": "r²SCAN+rVV10, by Fröhlich's model and Feynman's solution of it, from the band masses, the Born charges and the vibrations at Γ, with the response to a field in r²SCAN", "program": "dft", "known_error": "In our tests on six simple semiconductors and halides, the electrons' coupling lay within 20% of the value that follows from measurements in five (listed by Devreese, arXiv:cond-mat/0004497) and was half of it in CuCl (whose measured phonon we took from memory), and holes, edges of d or f bands and compounds of Pb, Bi or Po weren't tested."}, "notes": ["Spin–orbit coupling is left out. Where an edge is made of the levels of In or As, other than s levels, it can change that carrier's mass severalfold, and the other values change with the mass.", "Masses are in electron masses, at the polar phonons' energy from each band edge, and α is the Fröhlich coupling. The model leaves out short-range forces, which can trap a carrier whatever its α.", "Here k is in the reciprocal vectors of the cell that is given.", "The remaining notes are on the crystal's structure and ground state.", "The gap in r²SCAN+rVV10 is typically 20 to 30% too narrow, by our tests."], "caution": "Some of these results are doubtful; see the notes after them.", "values": {"electron_frohlich_coupling": null, "electron_polaron_binding_meV": null, "electron_polaron_mass_m_e": null, "hole_frohlich_coupling": 0.337, "hole_polaron_binding_meV": 13, "hole_polaron_mass_m_e": 0.52, "mean_longitudinal_polar_phonon_meV": 37}, "structure": {"cell": {"a": 7.094, "b": 12.305, "c": 7.089, "beta": 109.35}, "sites": [["In", "4a", 0, 0.0863, 0], ["Al", "4a", 0.0007, 0.2534, 0.5007], ["Al", "4a", 0.0005, 0.4172, 1.0001], ["As", "4a", 0.1076, 0.4178, 0.3676], ["As", "4a", 0.1329, 0.2605, 0.8694], ["As", "4a", 0.1367, 0.0926, 0.3902]], "relaxed_in": "r²SCAN+rVV10", "starting_structure": "a calculated one from the Alexandria database"}, "ground_state": {"method": "r²SCAN+rVV10", "program": "dft", "energy_above_hull_meV_per_atom": 3, "magnetic_order": "none"}, "notes_on_the_results": {"notes": ["ε∞ is 9.20 and ε₀ is 11.5, and 1/ε∞ − 1/ε₀, as a mean over directions, is 0.0219. The longitudinal polar modes that screen most lie between 24 and 47 meV.", "Electrons, at Γ: the conductivity mass is 0.11, and α uses ⟨√m⟩² = 0.11. Summed over the polar modes, α is 0.14, and with a mean phonon of 37 meV the length √(ħ/2mω) is 31.1 Å. The polaron is bound by 5.2 meV, and its mass is 0.11. None of these numbers for the electrons counts as a value, since in r²SCAN+rVV10 another valley at the zone-boundary point k = (0, 1, 0), or a flat stretch of the band, lies within 0.05 eV of their edge, and the model leaves that out.", "Holes, at Γ: the conductivity mass is 0.49, and α uses ⟨√m⟩² = 0.62, over 3 bands. Summed over the polar modes, α is 0.34, and with a mean phonon of 37 meV the length √(ħ/2mω) is 12.8 Å. The polaron is bound by 12.6 meV, and its mass is 0.52. By direction and band, the masses run from about 0.088 to 4.2 or more, so one mass stands for them only roughly.", "Each band within 0.12 eV of an edge is calculated out to 0.4 Å⁻¹ from it, and interpolated smoothly between the calculated directions. The conductivity mass is from the carriers' mean squared speed in those bands, by Boltzmann's weights. Their kT is set to two fifths of the phonons' energy, so that a parabolic band's current would be carried at that energy.", "For the coupling and the range of masses, a band is taken as a parabola in each direction, which understates α and the polaron's mass where it flattens further out. Where it doesn't reach the phonons' energy, the parabola is fitted where it comes nearest to that, and is rough. In the coupling, a split-off band counts by its Boltzmann factor at 300 K, or is left out if it's over 0.04 eV away and flat in some direction. A polaron's mass is the conductivity mass times the factor that Feynman's whole solution gives for the ellipsoid that best fits its band."]}, "run_times": {"this_property": ["r²SCAN+rVV10 finite-difference Γ-point phonons with their ground state (12 atoms, 60 k-points): 21 min on 16 vCPUs (Intel Xeon).", "r²SCAN DFPT permittivity and Born charges with their ground state, 2 runs (12 atoms): 2.9 min (60 k-points, 144-point k-mesh for the field's response in a reduced basis) and 11 min (6×6×6 k-mesh, 10×10×10 k-mesh for the field's response in a reduced basis) on 16 vCPUs (AMD EPYC).", "r²SCAN+rVV10 single point with band energies (12 atoms, 36 k-points, bands at 105 k-points): 15 s on 16 vCPUs (AMD EPYC).", "r²SCAN+rVV10 single point with band energies, 7 runs (12 atoms, 36 k-points): from 21 s (bands at 8 k-points) to 95 s (bands at 169 k-points) on 4 vCPUs, summing to 4.2 min.", "Together these used 9.6 vCPU-hours."]}}